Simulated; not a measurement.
{"material": "amorphous Si₂₁Sb₁₃Te₆₆", "nominal_atomic_percent": {"Sb": 13.0, "Si": 21.0, "Te": 66.0}, "how_its_cells_were_made": "A learned potential (a NEP) cooled 6 melts of about 100 atoms (starting temperature 1200 K) at 0.7 K/ps, under 0.3 GPa, and another, PET-MAD, annealed them. VASP, in r²SCAN+rVV10 without spin, then relaxed each glass's atoms and volume at 0 K. The melts were cooled under a load, which was chosen to bring six trial glasses near their measured densities. So fast a quench leaves more disorder than a real glass has, and the composition may really crystallise or unmix.", "cell": "Number 4 of 6. One cell's values scatter about the glass's.", "atoms_in_the_cell": {"Sb": 14, "Si": 21, "Te": 67}, "structure": {"method": "A learned potential's quench, last relaxed in r²SCAN+rVV10 by our DFT code.", "cubic_cell_side_angstrom": 15.435, "positions_angstrom": {"Sb": [[11.26, 6.37, 9.34], [13.7, 6.85, 1.78], [9.67, 8.56, 0.58], [10.65, 15.19, 13.92], [8.2, 12.29, 0.87], [10.8, 0.86, 9.29], [15.04, 3.8, 15.02], [2.97, 1.53, 1.48], [2.81, 12.12, 9.24], [3.63, 0.35, 11.39], [8.87, 12.71, 7.42], [1.79, 6.55, 2.34], [5.94, 7.84, 8.73], [12.88, 4.4, 4.56]], "Si": [[8.14, 5.33, 15.06], [8.22, 14.81, 4.69], [14.32, 2.89, 8.86], [14.37, 12.79, 4.09], [5.07, 3.6, 10.48], [13.45, 3.41, 11.01], [3.35, 7.61, 6.1], [1.32, 11.78, 12.23], [1.74, 9.82, 15.18], [5.2, 6.82, 4.82], [6.5, 0.03, 1.29], [3.68, 9.94, 6.13], [11.08, 3.16, 0.87], [12.24, 10.79, 2.62], [4.41, 0.29, 4.59], [3.16, 12.75, 13.26], [7.02, 6.63, 12.2], [1.55, 13.32, 5.6], [11.6, 12.37, 11.15], [11.37, 9.94, 8.47], [2.06, 3.3, 9.07]], "Te": [[2.72, 2.11, 4.27], [8.87, 2.89, 15.05], [7.07, 5.18, 10.09], [4.48, 10.26, 3.76], [8.29, 15.02, 11.13], [12.04, 5.31, 15.32], [3.9, 11.2, 15.1], [8.67, 2.23, 8.02], [7.09, 12.65, 5.19], [6.09, 8.83, 11.39], [6.71, 8.87, 4.66], [4.85, 13.14, 11.36], [6.57, 5.09, 6.04], [0.33, 4.82, 8.01], [6.62, 1.29, 5.36], [12.36, 10.17, 12.18], [12.56, 2.07, 7.28], [12.36, 12.26, 8.72], [10.22, 9.23, 10.68], [2.69, 15.13, 13.97], [15.2, 6.56, 14.08], [12.75, 14.4, 12.13], [6.78, 14.2, 14.58], [13.44, 5.92, 11.13], [10.65, 4.64, 7.01], [4.57, 6.07, 2.52], [1.2, 9.36, 2.14], [2.75, 4.04, 11.43], [9.38, 6.58, 13.2], [5.65, 2.37, 1.16], [3.65, 14.32, 6.57], [11.03, 2.77, 11.35], [8.84, 15.32, 2.29], [12.94, 9.42, 0.63], [9.77, 10.23, 2.92], [2.46, 3.83, 15.38], [12.05, 7.06, 4.01], [5.3, 10.67, 7.96], [7.13, 15.34, 8.56], [1.32, 13.08, 3.13], [14.73, 14.31, 6.11], [3.24, 6.93, 8.53], [15.28, 11.21, 14.16], [4.8, 14.13, 2.62], [1.38, 10.96, 6.67], [9.72, 10.05, 6.63], [12.51, 1.18, 0.13], [7.46, 9.93, 14.89], [8.41, 6.32, 1.88], [12.72, 13.26, 2.24], [5.78, 5.57, 14.11], [10.71, 12.59, 15.01], [4.35, 2.75, 8.19], [2.3, 7.67, 13.93], [9.04, 12.32, 11.22], [10.4, 14.57, 5.89], [15.23, 2.39, 12.41], [0.54, 13.5, 10.64], [0.74, 1.17, 8.86], [8.73, 6.79, 6.66], [10.68, 3.05, 3.36], [1.15, 7.0, 5.07], [14.96, 3.96, 2.74], [13.04, 8.13, 8.03], [13.65, 10.43, 4.7], [5.95, 1.87, 12.1], [2.22, 9.88, 10.83]]}}, "density": {"method": "The volume that VASP's r²SCAN+rVV10 gave after the learned potential's quench.", "known_error": "It was about 4% under the measured density in 32 chalcogenide glasses and films.", "g_per_cm3": 4.9}, "thermal_conductivity": {"method": "Calculated by the harmonic theory of Allen and Feldman, in r²SCAN+rVV10 without spin, by our plane-wave PAW DFT code. That relaxed the cell's atoms again at its volume, to 0.003 eV/Å, and found its force constants by perturbation theory, at 300 eV and Γ. They were interpolated to 4×4×4 wavevectors, with the long-ranged forces of the Born charges. A mode's diffusivity sums its couplings to the others by the heat flux, and we gave that sum's delta function a Gaussian's standard deviation of 0.3 meV, which is four spacings of the lower half of the modes. The modes have Bose–Einstein statistics, and the structure is frozen at every temperature. Anharmonicity, the long free paths of sound waves, any electrons' heat and a film's interfaces are left out.", "known_error": "It usually reads low, and it failed its check on changes. For about 35 chalcogenide glasses and films at room temperature, it gave a median of about 0.75 of the measured value, and 0.6 to 1.15 for eight in ten. Most bulk selenides read about 0.7, as did Ge₂Sb₂Te₅, the best-measured film, while one laboratory's films and two Te-rich glasses mostly read high. It followed the changes among bulk Ge–Ga–Se glasses, but among like tellurides it did worse than assuming none. Other temperatures are unchecked, and many such glasses soften or crystallise below 600 K.", "at_300_k_w_per_m_k": 0.112, "along_x_y_and_z_at_300_k_w_per_m_k": [0.111, 0.119, 0.107], "by_temperature_w_per_m_k": {"100 K": 0.105, "150 K": 0.109, "200 K": 0.111, "250 K": 0.112, "300 K": 0.112, "400 K": 0.113, "500 K": 0.113, "600 K": 0.113}}, "dielectric_response": {"method": "Perturbation theory in r²SCAN+rVV10 by our DFT code, on one shifted k-point, with the ions' part from the harmonic modes at Γ. One soft mode can dominate that part in a cell.", "known_error": "These weren't checked against measurements, and defect levels in a quenched cell's gap can inflate them. In 99 chalcogenide cells the electronic constant was a median 6% above that of a method in VASP, and the static one 9%.", "electronic_dielectric_constant": 11.2, "static_dielectric_constant": 19.3, "mean_born_charges_e": {"Sb": 3.0, "Si": 1.9, "Te": -1.22}}, "run_times": ["r²SCAN+rVV10 relaxation, perturbation theory with a field and Allen–Feldman sums in our DFT code (102 atoms): 3,255 s on 16 vCPUs (AMD EPYC)."]}